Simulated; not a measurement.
{"title": "GeH₂(g) + H* → GeH₃*, at a surface Si atom on H-covered Si(110)", "sort": "insertion in a surface bond", "process": "epitaxy on Si from the vapour, or its doping, pretreatment or contamination", "equation": "GeH₂(g) + H* → GeH₃*", "surface": "H-covered Si(110): unreconstructed. Each dangling bond bears H. The site is a surface Si atom. In the equation, * marks a group on the surface.", "molecules": ["germylene"], "series": [{"series": "insertion in a surface bond, as the reaction changes (crystal: Si; face: (110); cover of the other sites: H; at a surface Si atom)", "what_changes": "the reaction", "here": "GeH₂(g) + H* → GeH₃*"}, {"series": "insertion in a surface bond, as the face changes (reaction: GeH₂(g) + H* → GeH₃*; crystal: Si; cover of the other sites: H)", "what_changes": "the face", "here": "(110), at a surface Si atom"}, {"series": "insertion in a surface bond, as the crystal changes (reaction: GeH₂(g) + H* → GeH₃*; face: (110); cover of the other sites: H)", "what_changes": "the crystal", "here": "Si, at a surface Si atom"}], "method": {"slab": "The slab has 5 atomic layers, and was built at the bulk's r²SCAN+rVV10 lattice constants. Its lowest layer is held, as is the underside's ending of H. The top's reconstruction and cover were chosen, and weren't tested against others. For this record DFT relaxed all but the 24 held atoms of the slab's 84 (Si₆₀H₂₄), in a periodic cell of 11.53 by 10.87 Å at 90° (1.25 nm²) that is 25 Å high.", "dft": "Plane-wave PAW DFT in our DFT code, with a cutoff of 510 eV (around which the plane waves fade out), a 2×2 mesh of k-points shifted from Γ by 0.5 and 0.5 of a step, Gaussian smearing of 0.02 eV and a dipole correction. Each gas is one molecule in a box, at the same cutoff. Structures were converged on r²SCAN+rVV10's own forces, to 0.03 eV/Å unless a doubt says otherwise, by our optimiser, in which a learned potential only chooses the next point. Each energy is then a single point with a search for lower electronic states, magnetic ones included. The values in HSE06-D3(BJ), rev-vdW-DF2, RPBE and ωB97M-V are such single points on r²SCAN+rVV10's structures, and not those methods' own minima or saddles. RPBE has no dispersion term, so can put a state that dispersion binds, as it does a large adsorbed molecule, far too high.", "search": "Paths were searched with the potential PET-MAD (PET-MAD-S 1.6, learned from r²SCAN without spin), with D3(BJ) added. From 1 choice of reacting atoms it relaxed 106 poses with the bonds half made, tried to climb from 12 of them to saddles, and drove the bonds from 10 other starts, and found 19 paths, repeats included. 2 of the lowest paths were then tried in DFT. The record gives one that runs downhill from the gas if there is one, and otherwise the lowest, preferring those without side reactions. Each saddle has a negative curvature in DFT, and was followed down on both sides. A lower path, or another reaction altogether, may exist. Any barrier between the gas and the path's start wasn't searched for in DFT.", "clusters": "A value “on a cluster” is the slab's in ωB97M-V, plus the named method's less ωB97M-V's on H12GeSi4, which is cut from each structure around the reacting atoms, with H on its 7 cut bonds. A gas is its own cluster. Those runs are our DFT code's, all-electron and scalar-relativistic, with the functionals in x2c-TZVPPall with added diffuse functions, and with no counterpoise correction. CCSD(T) is on restricted Hartree–Fock orbitals, with a frozen core and frozen natural orbitals, in x2c-TZVPPall, and MP2 adds the step to x2c-QZVPPall with diffuse functions, without extrapolating. Whatever the cluster leaves out, such as most of a molecule's binding by dispersion, stays the hybrid's. As a test of the cut, the change from r²SCAN+rVV10 to ωB97M-V in the barrier differs by 0.00 eV between cluster and slab, or 0% of that value.", "zero_point_terms": "They are harmonic, from the vibrations of 10 atoms at and around the reacting bonds, with all the others held. Each is for r²SCAN+rVV10's own states, and needn't suit a method whose value is between others.", "warnings": "The optimiser's points go through the program's interface for dynamics, which can warn of a trajectory's energy whenever the search jumps to an unrelated structure. A real change of electronic state at a given structure shows against its single point, and is then listed as a doubt."}, "known_errors": ["This sort of step hasn't been checked against measurements. Where 17 of our saddles' energies from the gas were set against experiments, mostly for small molecules on silicon and metals, r²SCAN+rVV10 was off by 0.38 eV on average (70% of their mean size), and too low in 16. On the same structures the error was 0.30 eV (55%) in rev-vdW-DF2, 0.28 eV (51%) in RPBE.", "In 94 random steps of this kind, a second search with two to four times the tries found a path more than 0.1 eV lower, or one with no barrier, in 6, where barriers averaged 1.0 eV. Six slower ones hadn't ended, and neither search can find a mechanism that wasn't among its routes.", "On our structures, mostly of non-metals, VASP's single points repeated 133 of r²SCAN+rVV10's barriers to 0.008 eV on average (1% of their mean size), and 159 reaction energies to 0.012 eV (1%). A finer k-mesh moved such values by under 0.01 eV on average (under 1%), and by 0.17 eV at most.", "Energies are electronic ones, extrapolated to no smearing, with no zero-point, thermal or entropy terms and no spin–orbit coupling. They hold for this slab and coverage, and the slab's size wasn't varied for this case."], "reacting_bonds": {"site_and_mechanism": "the Ge atom enters the Si–H bond", "bonds_to_form": ["Ge85–Si5", "Ge85–H83"], "bonds_to_break": ["Si5–H83"]}, "outcome": "One saddle was found on the path.", "values": [{"quantity": "barrier", "definition": "The energy of the saddle less that of the adsorbed complex. The path itself starts 0.07 eV above the latter, and no barrier between those two was calculated.", "eV": {"r²SCAN+rVV10": 0.16, "CCSD(T) on a cluster": 0.23, "HSE06-D3(BJ)": 0.21, "rev-vdW-DF2": 0.25, "RPBE": 0.26, "ωB97M-V": 0.29}, "agreement": "The slab's 4 methods with dispersion span 0.13 eV, or 81% of r²SCAN+rVV10's value.", "zero_point_term_to_add_eV": {"r²SCAN+rVV10": -0.03}}, {"quantity": "saddle's energy from the gas", "definition": "The energy of the saddle less that of the reactants apart. It's negative where the saddle lies below the gas's level.", "eV": {"r²SCAN+rVV10": -0.76, "CCSD(T) on a cluster": -0.46, "HSE06-D3(BJ)": -0.75, "rev-vdW-DF2": -0.57, "RPBE": -0.1, "ωB97M-V": -0.38}, "agreement": "The slab's 4 methods with dispersion agree on the sign, and span 0.38 eV, or 50% of r²SCAN+rVV10's value. RPBE, without dispersion, has the same sign as r²SCAN+rVV10.", "zero_point_term_to_add_eV": {"r²SCAN+rVV10": 0.06}}, {"quantity": "reverse barrier", "definition": "The energy of the saddle less that of the path's end.", "eV": {"r²SCAN+rVV10": 1.44, "CCSD(T) on a cluster": 1.57, "HSE06-D3(BJ)": 1.49, "rev-vdW-DF2": 1.33, "RPBE": 1.38, "ωB97M-V": 1.56}, "agreement": "The slab's 4 methods with dispersion span 0.23 eV, or 16% of r²SCAN+rVV10's value.", "zero_point_term_to_add_eV": {"r²SCAN+rVV10": -0.08}}, {"quantity": "adsorption energy", "definition": "The energy of the adsorbed complex less that of the reactants apart. It's negative where the gas binds, before it reacts. Only places near the reacting sites were searched.", "eV": {"r²SCAN+rVV10": -0.92, "CCSD(T) on a cluster": -0.69, "HSE06-D3(BJ)": -0.96, "rev-vdW-DF2": -0.82, "RPBE": -0.35, "ωB97M-V": -0.67}, "agreement": "The slab's 4 methods with dispersion agree on the sign, and span 0.29 eV, or 32% of r²SCAN+rVV10's value. RPBE, without dispersion, has the same sign as r²SCAN+rVV10.", "zero_point_term_to_add_eV": {"r²SCAN+rVV10": 0.09}}, {"quantity": "reaction energy", "definition": "The energy of the path's end less that of the reactants apart. It's negative where the step releases energy. The product is the minimum in which this path ends, and may not be the lowest.", "eV": {"r²SCAN+rVV10": -2.19, "CCSD(T) on a cluster": -2.03, "HSE06-D3(BJ)": -2.24, "rev-vdW-DF2": -1.9, "RPBE": -1.48, "ωB97M-V": -1.94}, "agreement": "The slab's 4 methods with dispersion agree on the sign, and span 0.34 eV, or 16% of r²SCAN+rVV10's value. RPBE, without dispersion, has the same sign as r²SCAN+rVV10.", "zero_point_term_to_add_eV": {"r²SCAN+rVV10": 0.14}}], "rate_constants": {"about": "log₁₀ of rates in s⁻¹ over one saddle at one site, by harmonic transition-state theory. Each takes its method's energies, and r²SCAN+rVV10's quantum vibrations of the atoms that the zero-point terms cover, with those under 50 cm⁻¹ raised to that. The spread is that of the methods with dispersion. It isn't the whole error, since tunnelling, other paths, anharmonic motion and the other atoms' entropy are left out. None is given where a barrier is too low for the theory, or from a molecule that the method binds by under 3kT. They haven't been checked against measurements, and aren't rates of growth or etching.", "tables": [{"of": "From the gas over the saddle. It's for a free site and an ideal gas at 1 Torr, and holds while adsorbed molecules mostly desorb again. None is given where they would mostly fill the site.", "rates": [{"celsius": 400, "log10_per_second": {"r²SCAN+rVV10": null, "CCSD(T) on a cluster": null, "HSE06-D3(BJ)": null, "rev-vdW-DF2": null, "RPBE": 2.5, "ωB97M-V": 4.6}}, {"celsius": 600, "log10_per_second": {"r²SCAN+rVV10": null, "CCSD(T) on a cluster": null, "HSE06-D3(BJ)": null, "rev-vdW-DF2": null, "RPBE": 2.6, "ωB97M-V": 4.2}}, {"celsius": 800, "log10_per_second": {"r²SCAN+rVV10": null, "CCSD(T) on a cluster": 4.3, "HSE06-D3(BJ)": null, "rev-vdW-DF2": null, "RPBE": 2.6, "ωB97M-V": 4.0}}, {"celsius": 1000, "log10_per_second": {"r²SCAN+rVV10": null, "CCSD(T) on a cluster": 4.2, "HSE06-D3(BJ)": null, "rev-vdW-DF2": null, "RPBE": 2.7, "ωB97M-V": 3.8}}]}, {"of": "From the adsorbed complex over the saddle. The molecule can desorb instead, so this doesn't rank gases by how readily they react.", "rates": [{"celsius": 400, "log10_per_second": {"r²SCAN+rVV10": 11.7, "CCSD(T) on a cluster": 11.2, "HSE06-D3(BJ)": 11.4, "rev-vdW-DF2": 11.1, "RPBE": 11.0, "ωB97M-V": 10.8}, "spread_in_decades": 0.9}, {"celsius": 600, "log10_per_second": {"r²SCAN+rVV10": 12.0, "CCSD(T) on a cluster": 11.6, "HSE06-D3(BJ)": 11.7, "rev-vdW-DF2": 11.5, "RPBE": 11.5, "ωB97M-V": 11.2}, "spread_in_decades": 0.8}, {"celsius": 800, "log10_per_second": {"r²SCAN+rVV10": 12.2, "CCSD(T) on a cluster": 11.9, "HSE06-D3(BJ)": 11.9, "rev-vdW-DF2": 11.8, "RPBE": null, "ωB97M-V": 11.6}, "spread_in_decades": 0.6}, {"celsius": 1000, "log10_per_second": {"r²SCAN+rVV10": 12.3, "CCSD(T) on a cluster": 12.0, "HSE06-D3(BJ)": 12.1, "rev-vdW-DF2": 12.0, "RPBE": null, "ωB97M-V": 11.8}, "spread_in_decades": 0.5}]}, {"of": "Backwards from the path's end over the saddle.", "rates": [{"celsius": 400, "log10_per_second": {"r²SCAN+rVV10": 2.8, "CCSD(T) on a cluster": 1.8, "HSE06-D3(BJ)": 2.4, "rev-vdW-DF2": 3.6, "RPBE": 3.2, "ωB97M-V": 1.9}, "spread_in_decades": 1.8}, {"celsius": 600, "log10_per_second": {"r²SCAN+rVV10": 5.2, "CCSD(T) on a cluster": 4.4, "HSE06-D3(BJ)": 4.8, "rev-vdW-DF2": 5.8, "RPBE": 5.5, "ωB97M-V": 4.5}, "spread_in_decades": 1.4}, {"celsius": 800, "log10_per_second": {"r²SCAN+rVV10": 6.7, "CCSD(T) on a cluster": 6.1, "HSE06-D3(BJ)": 6.4, "rev-vdW-DF2": 7.2, "RPBE": 6.9, "ωB97M-V": 6.1}, "spread_in_decades": 1.1}, {"celsius": 1000, "log10_per_second": {"r²SCAN+rVV10": 7.7, "CCSD(T) on a cluster": 7.2, "HSE06-D3(BJ)": 7.5, "rev-vdW-DF2": 8.2, "RPBE": 7.9, "ωB97M-V": 7.2}, "spread_in_decades": 1.0}]}]}, "states": {"about": "All of these are r²SCAN+rVV10's, unless a key names another method. An atom's number is its place in the cell, and a bonded neighbour is any atom within about 1.3 times the sum of the covalent radii, which at a saddle can be a mere contact. Energies count from the surface before the step, with any arriving gas far away. An imaginary wavenumber is from DFT's curvature along a direction that the optimiser's model gave, so its size is a lower limit. Stiff vibrations are the harmonic ones above 1300 cm⁻¹, of the atoms around the reacting bonds alone. Bader's charges are left out where their basins were doubtful, and on a slab with covalent bonds between like atoms, where their signs can mislead. Löwdin's are on another scale, and are too positive by the electrons that their orbitals miss, as their mean shows. A slab's gap and edges are those of the whole thin slab at its k-points, surface states and underside included, so they aren't the material's own. Those points omit Γ, so they can overstate even the slab's gap, and serve only to compare states. Where a molecule has no bound empty level, its LUMO is a state of its box. The dipole is the whole cell's, and is positive where its positive end is on top.", "in_order": [{"state": "the surface before the step", "is": "a minimum", "lengths_Å": {"Si5–H83": 1.5}, "stiff_vibrations_per_cm": [2146, 2147, 2152], "bonded_neighbours_Å": {"Si5": "H83 1.50, Si2 2.34, Si3 2.34, Si17 2.35", "H83": "Si5 1.50"}, "loewdin_charges_e": {"Si5": 0.14, "H83": -0.05, "mean of all atoms": 0.04}, "gap_eV": {"r²SCAN+rVV10": 2.07, "HSE06-D3(BJ)": 2.5}, "band_edges_from_the_vacuum_eV": {"r²SCAN+rVV10": {"highest_filled": -5.29, "lowest_empty": -3.23}, "HSE06-D3(BJ)": {"highest_filled": -5.52, "lowest_empty": -3.02}}, "dipole_e_Å": 0.0}, {"state": "the arriving gas", "is": "a molecule of GeH₂", "stiff_vibrations_per_cm": [1905, 1916], "bonded_neighbours_Å": {"Ge85": "H86 1.59, H87 1.59"}, "loewdin_charges_e": {"Ge85": 0.25, "mean of all atoms": 0.04}, "homo_lumo_gap_eV": {"r²SCAN+rVV10": 2.47, "HSE06-D3(BJ)": 3.18}}, {"state": "the adsorbed complex", "is": "a minimum off the path, the lowest that was found with the gas whole, which may lie at another site", "energy_eV": -0.92, "lengths_Å": {"Ge85–H83": 1.72, "Ge85–Si5": 2.88}, "stiff_vibrations_per_cm": [1494, 1908, 1924, 2163, 2168], "bonded_neighbours_Å": {"Si5": "H83 1.63, Si2 2.33, Si3 2.34, Si17 2.36, Ge85 2.88", "H83": "Si5 1.63, Ge85 1.72", "Ge85": "H87 1.58, H86 1.58, H83 1.72, Si5 2.88"}, "loewdin_charges_e": {"Si5": 0.23, "H83": -0.05, "Ge85": 0.06, "mean of all atoms": 0.04}, "gap_eV": {"r²SCAN+rVV10": 2.04, "HSE06-D3(BJ)": 2.48}, "dipole_e_Å": -0.13}, {"state": "the path's start", "is": "a minimum", "energy_eV": -0.85, "lengths_Å": {"Ge85–Si5": 2.61, "Ge85–H83": 1.83, "Si5–H83": 1.6}}, {"state": "the saddle", "is": "a saddle", "energy_eV": -0.76, "lengths_Å": {"Ge85–Si5": 2.41, "Ge85–H83": 1.69, "Si5–H83": 1.86}, "angles_deg": {"H83–Si5–Ge85": 44, "Si5–H83–Ge85": 85}, "imaginary_wavenumber_per_cm": 358, "stiff_vibrations_per_cm": [1579, 2048, 2078, 2154, 2156], "bonded_neighbours_Å": {"Si5": "H83 1.86, Si3 2.34, Si2 2.34, Si17 2.38, Ge85 2.41", "H83": "Ge85 1.69, Si5 1.86", "Ge85": "H87 1.54, H86 1.54, H83 1.69, Si5 2.41"}, "loewdin_charges_e": {"Si5": 0.18, "H83": 0.0, "Ge85": 0.05, "mean of all atoms": 0.04}, "gap_eV": {"r²SCAN+rVV10": 1.98, "HSE06-D3(BJ)": 2.41}, "dipole_e_Å": -0.03}, {"state": "the path's end", "is": "a minimum", "energy_eV": -2.19, "lengths_Å": {"Ge85–Si5": 2.4, "Ge85–H83": 1.52, "Si5–H83": 3.37}, "stiff_vibrations_per_cm": [2109, 2121, 2142, 2147, 2155], "bonded_neighbours_Å": {"Si5": "Si3 2.34, Si2 2.35, Si17 2.36, Ge85 2.40", "H83": "Ge85 1.52", "Ge85": "H83 1.52, H87 1.53, H86 1.53, Si5 2.40"}, "loewdin_charges_e": {"Si5": 0.02, "H83": -0.04, "Ge85": 0.24, "mean of all atoms": 0.04}, "gap_eV": {"r²SCAN+rVV10": 2.05, "HSE06-D3(BJ)": 2.49}, "dipole_e_Å": -0.02}]}, "structures": {"about": "Positions in Å of the reacting groups and the atoms that hold them, with the vacuum along +z. The slab is periodic in its plane, so two bonded atoms may be printed a cell apart. The minima and saddles are r²SCAN+rVV10's.", "the path's start": "Si2 3.82 1.35 14.88; Si3 7.71 1.35 14.88; Si5 5.76 2.65 14.89; Si17 5.76 4.07 12.98; H83 5.75 3.91 15.87; Ge85 5.72 3.03 17.47; H86 4.52 4.03 17.64; H87 6.86 4.09 17.71", "the saddle": "Si2 3.82 1.35 14.88; Si3 7.70 1.34 14.86; Si5 5.77 2.66 14.92; Si17 5.76 4.07 13.00; H83 5.29 4.22 15.81; Ge85 5.69 3.38 17.22; H86 4.25 3.63 17.69; H87 6.51 4.61 17.62", "the path's end": "Si2 3.85 1.36 14.87; Si3 7.69 1.35 14.86; Si5 5.77 2.70 14.91; Si17 5.77 4.09 13.00; H83 5.56 5.13 17.23; Ge85 5.87 3.65 17.11; H86 4.86 2.88 17.97; H87 7.26 3.40 17.68"}, "run_times": ["relaxations with the learned potential PET-MAD and D3(BJ) (84 atoms): 15 s on 8 vCPUs (Intel Xeon).", "search for the step's paths with the learned potential PET-MAD and D3(BJ) (87 atoms): 1,251 s on 16 vCPUs (AMD EPYC).", "r²SCAN+rVV10 relaxation in our DFT code, with the learned potential PET-MAD choosing the steps, 2 runs (84 to 87 atoms): 29 to 39 s each on 16 vCPUs (AMD EPYC).", "r²SCAN+rVV10 single point in our DFT code, with a search for lower electronic states, 5 runs (84 to 87 atoms): 43 to 219 s each on 16 vCPUs (AMD EPYC, Intel Xeon).", "r²SCAN+rVV10 relaxation of a molecule in our DFT code, with the learned potential PET-MAD choosing the steps (3 atoms): 18 s on 8 vCPUs (AMD EPYC).", "r²SCAN+rVV10 single point of a molecule in our DFT code, with a search for lower electronic states (3 atoms): 21 s on 8 vCPUs (AMD EPYC).", "r²SCAN+rVV10 search for saddles and their ends in our DFT code, with the learned potential PET-MAD choosing the steps (87 atoms): 365 s on 16 vCPUs (AMD EPYC).", "rev-vdW-DF2 single point of a molecule in our DFT code, with a search for lower electronic states (3 atoms): 18 s on 8 vCPUs (AMD EPYC).", "RPBE single point of a molecule in our DFT code, with a search for lower electronic states (3 atoms): 14 s on 8 vCPUs (AMD EPYC).", "HSE06-D3(BJ) single point of a molecule in our DFT code, with a search for lower electronic states (3 atoms): 18 s on 8 vCPUs (AMD EPYC).", "ωB97M-V single point of a molecule in our DFT code, with a search for lower electronic states (3 atoms): 42 s on 8 vCPUs (AMD EPYC).", "rev-vdW-DF2 single point in our DFT code, with a search for lower electronic states (84 atoms): 37 s on 16 vCPUs (AMD EPYC).", "RPBE single point in our DFT code, with a search for lower electronic states (84 atoms): 26 s on 16 vCPUs (AMD EPYC).", "HSE06-D3(BJ) single point in our DFT code, with a search for lower electronic states (84 atoms): 14 s on one H200.", "ωB97M-V single point in our DFT code, with a search for lower electronic states (84 atoms): 33 s on one H200.", "rev-vdW-DF2 single points on 3 structures in our DFT code, with a search for lower electronic states (87 atoms): 155 s on 16 vCPUs (AMD EPYC).", "RPBE single points on 3 structures in our DFT code, with a search for lower electronic states (87 atoms): 96 s on 16 vCPUs (AMD EPYC).", "HSE06-D3(BJ) single points on 3 structures in our DFT code, with a search for lower electronic states (87 atoms): 41 s on one H200.", "ωB97M-V single points on 3 structures in our DFT code, with a search for lower electronic states (87 atoms): 96 s on one H200.", "r²SCAN+rVV10 force constants by finite differences in our DFT code, 4 runs (84 to 87 atoms): 274 to 402 s each on 16 vCPUs (AMD EPYC).", "r²SCAN+rVV10 force constants by finite differences in our DFT code (3 atoms): 59 s on 8 vCPUs (Intel Xeon).", "single points of a molecule or a capped cluster in HSE06-D3(BJ), ωB97M-V, r²SCAN+rVV10, in a triple-zeta basis, in our DFT code, 5 runs (3 to 17 atoms): 6 to 11 s each on 8 vCPUs (AMD EPYC, Intel Xeon).", "CCSD(T) of a molecule or a capped cluster in a triple-zeta basis, with MP2 in a quadruple-zeta one, in our DFT code, 2 runs (3 to 14 atoms): 8 to 60 s each on 8 vCPUs (AMD EPYC, Intel Xeon).", "CCSD(T) of a molecule or a capped cluster in a triple-zeta basis, with MP2 in a quadruple-zeta one, in our DFT code, 3 runs (17 atoms): 35 to 60 s each on 16 vCPUs (AMD EPYC)."]}